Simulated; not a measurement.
{"formula": "Sc5Pd2As", "space_group": "I4/mcm", "property": "electric field gradients and quadrupole couplings", "method": {"name": "r²SCAN", "program": "dft", "known_error": "In our tests on 74 crystals, 83 quadrupole couplings of various elements lay typically 10% from the measured ones, and within 25% four times in five, though small ones can be far off."}, "notes": ["The gradients are for atoms at rest. Vzz is the tensor's principal value of largest size. A coupling is the size of eQVzz/h, for the isotope's tabulated quadrupole moment Q (Stone, IAEA, INDC(NDS)-0833, 2021). A site's number counts its element's sites in the structure's order."], "caution": "Some of these results are doubtful; see the notes after them.", "values": {"sites": {"Sc1": {"Vzz_1e21_V_per_m2": 5.38, "asymmetry": 0.0, "isotope": "45Sc", "quadrupole_coupling_size_MHz": 28.6, "highest_NQR_line_MHz": 6.13}, "Sc2": {"Vzz_1e21_V_per_m2": -1.74, "asymmetry": 0.57, "isotope": "45Sc", "quadrupole_coupling_size_MHz": 9.24, "highest_NQR_line_MHz": 1.91}, "Pd": {"Vzz_1e21_V_per_m2": null}, "As": {"Vzz_1e21_V_per_m2": 4.89, "asymmetry": 0.0, "Vzz_axis": "along c", "isotope": "75As", "quadrupole_coupling_size_MHz": 36.8, "highest_NQR_line_MHz": 18.4}}}, "structure": {"cell": {"a": 6.856, "c": 13.599}, "sites": [["Sc", "4c", 0, 0, 0], ["Sc", "16l", 0.1599, 0.6599, 0.1515], ["Pd", "8h", 0.3603, 0.8603, 0], ["As", "4a", 0, 0, 0.25]], "relaxed_in": "r²SCAN", "starting_structure": "a guess, made by putting other elements into a structure that a learned potential had relaxed, and scaling its cell"}, "ground_state": {"method": "r²SCAN", "program": "dft", "energy_above_hull_meV_per_atom": 62, "magnetic_order": "none"}, "notes_on_the_results": {"notes": ["In 10²¹ V/m², Vzz comes out as +13.8 (asymmetry 0.30) at Pd. That isn't given as a value, since it's what is left of large parts that cancel, on which our codes have disagreed.", "By Löwdin's projections, As's p orbital along the axis of Vzz holds 1.37 electrons, and the two across it 1.40 each on average. These counts move charge from anions to cations, so they compare only between sites with like neighbours, and to about 0.03 electron. In our tests an imbalance of under 0.2 electron followed the gradient poorly.", "At Sc1 and Sc2, a coarser mesh of k-points may change the gradient by up to a quarter, or by 0.04 × 10²¹ V/m² where it is small."]}, "run_times": {"this_property": ["r²SCAN single point with electric field gradients (16 atoms, 600 k-points): 9 s on 16 vCPUs (AMD EPYC).", "r²SCAN single point with electric field gradients (16 atoms, 288 k-points): 41 s on 4 vCPUs (Intel Xeon).", "r²SCAN single point (16 atoms, 288 k-points): 84 s on 4 vCPUs (Intel Xeon).", "Together these used 11 vCPU-minutes."]}}